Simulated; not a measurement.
{"reaction": "[Mn(H₂O)₆]²⁺ + I⁻ ⇌ [MnI(H₂O)₅]⁺ + H₂O", "what": "Binding of I⁻, to give Mn(II) with 1 × iodide, at a net charge of +1", "ligand": {"name": "iodide", "as_a_neutral_molecule": "HI", "SMILES_without_its_movable_protons,_and_with_its_donors_numbered": "[I-:1]"}, "about": "An equilibrium in water at 25 °C and infinite dilution, of the sort that decides what wet etches, cleans and polishes dissolve and keep in solution. A complex here has one central atom, and is given in its lowest form found, with whatever number of bound waters that has. Ions and ligands are crossed to fill series, so many of these species would really precipitate, polymerise or react further, or form too slowly to be seen, and none of that is considered.", "series": ["Binding of I⁻, to give M(II) with 1 × iodide, at a net charge of +1", "Binding of L, with a charge of −1, to give Mn(II) with 1 × L, at a net charge of +1", "Binding of I⁻, to give Mn(II) with n × iodide, at a net charge of +2 − n"], "method": {"solvent": "There are two models of the water, both inside a continuum. The fuller one gives each solute 12 explicit outer waters, beyond any that are bound to its centre. The other has no outer waters. The continuum has no hydrogen bonds, and hydrates small or highly charged ions too weakly, so without outer waters a reaction that neutralises charge is often too favourable by many powers of ten.", "structures": "The learned potential OrbMol-v2, with a cheap continuum and corrections from DFT, searched the number of bound waters, the donors, the protons' places, the shape and the conformation. The lowest forms were then relaxed in B3LYP-D4 by PySCF, in C-PCM water with SMD's radii, with def2-SVP on H to F, def2-TZVP on heavier atoms (less the main groups' f functions), and diffuse functions on N, chalcogens and halogens. They were ranked by their free energy in ωB97M-V, the main method, less 8 kJ/mol for each bound water, which is our estimate of its gain from outer waters. The lowest was given outer waters, as were any close second and any likely form with one or two more bound waters, which may last only among outer ones. The lowest of those was then taken, by that method and the potential's vibrations, or by DFT's own where those were in doubt. It's used in every method. The model with no outer waters uses the form from which that cluster was begun, which needn't be its own lowest. Except under its clusters, a species is described below as it is with no outer waters.", "outer_waters": "The learned potential searched about 250 arrangements of the outer waters on that form, and B3LYP-D4 relaxed the whole of the likeliest cluster in which the solute keeps its protons and ligands. Its vibrations are from one-sided differences of DFT's forces, less the potential's estimate of their anharmonic error. A solute X has the chemical potential of X(H₂O)₁₂, less that of (H₂O)₁₂ at a twelfth of the liquid's concentration. One minimum so stands for the liquid's many arrangements. Bound waters may come off as it relaxes, which leaves more than 12 outer ones, and those further ones are subtracted at water's own chemical potential. The solute's conformation isn't searched again among the waters, so it may keep an inner hydrogen bond that they would really open. A free ligand, or an ion with only water's ligands, usually has the mean of two or three independent searches. Any CCSD(T) value with outer waters is ωB97M-V's, plus what CCSD(T) changes in the reaction without them, in which each proton is for this counted as H₃O⁺ less H₂O. There is none if a species has another form among the waters.", "free_energies": "All methods share the terms for nuclear motion: a rigid rotor with B3LYP-D4's unscaled harmonic vibrations, from differences of its forces, with Grimme's free-rotor entropy for modes under about 100 cm⁻¹. Small imaginary wavenumbers, which waters' nearly free turns often give, count as real. The terms include the spin's multiplicity and the symmetry number, which for a complex and its clusters is that of its donors on the nearest ideal polyhedron, halved if it's chiral and its ligand isn't. A linear complex has the whole molecule's, if that is larger. Other forms, conformers and orbital degeneracy aren't counted. Solutes are at 1 mol/L, and water is the pure liquid.", "energies": "Final energies are single points by PySCF, in the def2-TZVPD basis with density fitting, in SMD's continuum of water at 25 °C, with SMD18's radii for Br and I and at least 2 Å for each metal. Elements past Kr have def2's scalar-relativistic core potentials, and there is no other relativity, no spin–orbit coupling and no counterpoise correction. The second continuum is C-PCM, with 1.2 times the van der Waals radii (1.32 Å for H, and at least 2.4 Å for metals) and no surface tensions. The values in a vacuum are on the same structures. There most ions with two or more negative charges don't bind their last electrons, which only the basis holds in. Open shells are unrestricted. Several fillings of the centre's open shell were tried where its levels lie close.", "water": "With outer waters, a water molecule's chemical potential is the step from (H₂O)₁₂ to (H₂O)₁₃, by the means of about 16 searches of each. Without them, it's that of one molecule in the continuum, at 55.34 mol/L.", "properties": "Charges, spins and Wiberg's bond orders are of ωB97M-V's orbitals in SMD, in intrinsic atomic orbitals that are built on the free atoms' Hartree–Fock orbitals. The frontier levels are that calculation's too, where the lowest empty one is often a diffuse state, and the dipole is about the centre of mass.", "tests": "Of 464 species that were searched again with twice the starts, 13 came out over 14 kJ/mol lower with outer waters, which is 2.5 powers of ten in a constant, and 13 as much higher. The largest fall was 25 kJ/mol. Of 925 searches of outer waters on ions that had several, 1 ended over 25 kJ/mol above their middle one, or the lower of two. Such a stray is left out, but wouldn't be noticed in a complex with a ligand, which nearly always has only one. In 189 reactions with no outer waters, ωB97M-V/def2-QZVPPD was 2.9 kJ/mol from the main method on average (4.2% of their free energies' mean size). In 189 reactions with no outer waters, ωB97M-V by Psi4 was 0.9 kJ/mol from the main method on average (1.3% of their free energies' mean size).", "runs": "The runs below include those on rival forms, whose warnings needn't apply to the forms that are used."}, "results": [{"model": "with 12 outer waters", "equation": "[Mn(H₂O)₆]²⁺ + I⁻ ⇌ [MnI(H₂O)₅]⁺ + H₂O", "known_error": "Against 553 binding constants that were measured, or follow from measured constants, ωB97M-V's values with 12 outer waters were 2.5 powers of ten off on average (50% of their mean size), with a mean error of +1.8. The other methods' average misses were: PBE0-D3(BJ) 3.3, r²SCAN-D4 2.9, CCSD(T) 2.5 (on 131). Between like-charged cases that differ only in the ion or the ligand, the 2741 changes were off by 67% of their measured mean size, and 92% of the 1754 of a power of ten or more had the right sign. Within one oxidation state, the 2708 changes were off by 67% of their measured mean size, and 92% of the 1736 of a power of ten or more had the right sign. The check of ωB97M-V, whose marks were 2 powers of ten, 50% and 85%, was missed. For the 270 with a ligand that we class, like this one, as binding by one donor, the mean error was +0.3, with a standard deviation of 1.9. For the 137 with this case's charges, the mean error was +1.3, with a standard deviation of 2.0. For the 22 with this ion, the mean error was +1.9, with a standard deviation of 3.3. For the 4 with this ligand, the mean error was −0.8.", "scatter": "Independent searches of one solute's outer waters scatter by about 6 kJ/mol, which here is a standard deviation of about 1.4 in the value.", "log₁₀ K of binding": {"ωB97M-V": -1.3, "PBE0-D3(BJ)": -1.6, "r²SCAN-D4": -1.3}, "agreement": "The 3 methods agree in sign, and span 0.3, or 23% of ωB97M-V's value. They share the structures and the model of the water, whose errors aren't in that spread."}, {"model": "with no outer waters", "equation": "[Mn(H₂O)₆]²⁺ + I⁻ ⇌ [MnI(H₂O)₅]⁺ + H₂O", "known_error": "Against 553 binding constants that were measured, or follow from measured constants, ωB97M-V's values with no outer waters were 9.3 powers of ten off on average (185% of their mean size), with a mean error of +9.3. The other methods' average misses were: PBE0-D3(BJ) 10.0, r²SCAN-D4 10.1, LC-ωPBE-D3(BJ) 10.4, CCSD(T) 9.1 (on 188). Between like-charged cases that differ only in the ion or the ligand, the 2741 changes were off by 121% of their measured mean size, and 93% of the 1754 of a power of ten or more had the right sign. Within one oxidation state, the 2708 changes were off by 120% of their measured mean size, and 93% of the 1736 of a power of ten or more had the right sign. The check of ωB97M-V, whose marks were 2 powers of ten, 50% and 85%, was missed. For the 270 with a ligand that we class, like this one, as binding by one donor, the mean error was +6.9, with a standard deviation of 5.1. For the 137 with this case's charges, the mean error was +7.7, with a standard deviation of 4.2. For the 22 with this ion, the mean error was +7.7, with a standard deviation of 5.3. For the 4 with this ligand, the mean error was +4.8.", "log₁₀ K of binding": {"ωB97M-V": 3.8, "PBE0-D3(BJ)": 4.3, "r²SCAN-D4": 4.1, "LC-ωPBE-D3(BJ)": 4.6}, "agreement": "The 4 methods agree in sign, and span 0.8, or 21% of ωB97M-V's value. They share the structures and the model of the water, whose errors aren't in that spread.", "in_another_continuum": {"ωB97M-V in C-PCM": 3.8}}], "free_energy's_parts_kJ_per_mol": {"ωB97M-V energy in a vacuum": -764.9, "ωB97M-V SMD solvation": 748.2, "B3LYP-D4 nuclear motion, with spin and symmetry": -5.1, "total with no outer waters": -21.8, "ωB97M-V change to the model with outer waters": 29.4, "total with 12 outer waters": 7.6}, "species": [{"species": "[Mn(H₂O)₆]²⁺", "spin": "sextet", "spins_tried": ["sextet"], "ωB97M-V_⟨S²⟩": 8.752, "coordination_number": 6, "shape": "octahedral", "bonds_to_the_centre": [{"donor": "H₂O", "B3LYP-D4_lengths_Å": [2.21, 2.212, 2.213, 2.213, 2.215, 2.215], "ωB97M-V_bond_orders": [0.15, 0.15, 0.15, 0.15, 0.15, 0.15]}], "ωB97M-V_charges_e": {"Mn": 1.48, "H₂O, on average": 0.09}, "ωB97M-V_spin_on_the_centre": 4.81, "most_positive_proton": {"on": "O", "ωB97M-V_charge_e": 0.435, "B3LYP-D4_bond_length_Å": 0.971}, "ωB97M-V_levels_eV": {"highest filled": -10.016, "lowest empty": 0.285}, "ωB97M-V_dipole_D": 3.4, "ωB97M-V_SMD_solvation_energy_kJ_per_mol": -900.8, "B3LYP-D4_zero_point_energy_kJ_per_mol": 376.2, "symmetry_number": 24, "searched": {"relaxations by the learned potential": 264, "constitutions ranked by DFT": 10, "forms that DFT began to relax": 6}, "other_forms": [{"form": "[Mn(H₂O)₇]²⁺", "spin": "sextet", "shape": "capped trigonal prismatic", "donors": {"H₂O": 7}, "free_energy_above_it_with_no_outer_waters_kJ_per_mol": {"ωB97M-V": 15.7, "PBE0-D3(BJ)": 20.6, "r²SCAN-D4": 13.2, "LC-ωPBE-D3(BJ)": 22.6}}, {"form": "[Mn(H₂O)₅]²⁺", "spin": "sextet", "shape": "trigonal bipyramidal", "donors": {"H₂O": 5}, "free_energy_above_it_with_no_outer_waters_kJ_per_mol": {"ωB97M-V": 18.7, "PBE0-D3(BJ)": 15.2, "r²SCAN-D4": 19.7, "LC-ωPBE-D3(BJ)": 13.6}}], "forms_compared_with_outer_waters": {"about": "Each is from its own search, and as DFT left it. Their free energies are by ωB97M-V and the learned potential's vibrations, and are unsure by about 10 kJ/mol. ", "forms": [{"form": "[Mn(H₂O)₆]²⁺", "spin": "sextet", "shape": "octahedral", "donors": {"H₂O": 6}, "free_energy_kJ_per_mol": 0}, {"form": "[Mn(H₂O)₇]²⁺", "spin": "sextet", "shape": "capped trigonal prismatic", "donors": {"H₂O": 7}, "free_energy_kJ_per_mol": 14}]}, "its_clusters_with_outer_waters": [{"hydrogen_bonds_given_to_the_outer_waters": 12, "hydrogen_bonds_taken_from_them": 3, "ωB97M-V_charge_on_them_e": 0.6, "B3LYP-D4_bonds_to_the_centre_Å": {"H₂O": [2.188, 2.193, 2.224, 2.242, 2.256, 2.274]}, "ωB97M-V_chemical_potential_less_that_with_no_outer_waters_kJ_per_mol": -12.7}, {"hydrogen_bonds_given_to_the_outer_waters": 12, "hydrogen_bonds_taken_from_them": 4, "ωB97M-V_charge_on_them_e": 0.56, "B3LYP-D4_bonds_to_the_centre_Å": {"H₂O": [2.191, 2.219, 2.229, 2.239, 2.254, 2.256]}, "ωB97M-V_chemical_potential_less_that_with_no_outer_waters_kJ_per_mol": -19.8}]}, {"species": "I⁻", "spin": "singlet", "ωB97M-V_most_negative_donor's_charge_e": -1.0, "ωB97M-V_levels_eV": {"highest filled": -8.031, "lowest empty": 1.075}, "ωB97M-V_dipole_D": 0.0, "ωB97M-V_SMD_solvation_energy_kJ_per_mol": -234.9, "B3LYP-D4_zero_point_energy_kJ_per_mol": 0.0, "symmetry_number": 1, "its_clusters_with_outer_waters": [{"hydrogen_bonds_given_to_the_outer_waters": 0, "hydrogen_bonds_taken_from_them": 4, "ωB97M-V_charge_on_them_e": -0.2, "ωB97M-V_chemical_potential_less_that_with_no_outer_waters_kJ_per_mol": -5.4}, {"hydrogen_bonds_given_to_the_outer_waters": 0, "hydrogen_bonds_taken_from_them": 5, "ωB97M-V_charge_on_them_e": -0.24, "ωB97M-V_chemical_potential_less_that_with_no_outer_waters_kJ_per_mol": -13.8}, {"hydrogen_bonds_given_to_the_outer_waters": 0, "hydrogen_bonds_taken_from_them": 4, "ωB97M-V_charge_on_them_e": -0.22, "ωB97M-V_chemical_potential_less_that_with_no_outer_waters_kJ_per_mol": -7.8}]}, {"species": "[MnI(H₂O)₅]⁺", "spin": "sextet", "spins_tried": ["sextet"], "ωB97M-V_⟨S²⟩": 8.752, "coordination_number": 6, "shape": "octahedral", "opposite_each_other": ["H₂O and H₂O", "H₂O and H₂O", "H₂O and I"], "bonds_to_the_centre": [{"donor": "I", "B3LYP-D4_lengths_Å": [2.827], "ωB97M-V_bond_orders": [0.3]}, {"donor": "H₂O", "B3LYP-D4_lengths_Å": [2.228, 2.228, 2.229, 2.233, 2.245], "ωB97M-V_bond_orders": [0.14, 0.14, 0.14, 0.14, 0.13]}], "ωB97M-V_charges_e": {"Mn": 1.4, "I": -0.8, "H₂O, on average": 0.08}, "ωB97M-V_spin_on_the_centre": 4.8, "most_positive_proton": {"on": "O", "ωB97M-V_charge_e": 0.433, "B3LYP-D4_bond_length_Å": 0.971}, "ωB97M-V_levels_eV": {"highest filled": -8.678, "lowest empty": 0.382}, "ωB97M-V_dipole_D": 17.55, "ωB97M-V_SMD_solvation_energy_kJ_per_mol": -356.7, "B3LYP-D4_zero_point_energy_kJ_per_mol": 315.4, "symmetry_number": 4, "searched": {"relaxations by the learned potential": 132, "constitutions ranked by DFT": 5, "forms that DFT began to relax": 6}, "other_forms": [{"form": "[MnI(H₂O)₄]⁺", "spin": "sextet", "shape": "trigonal bipyramidal", "donors": {"I": 1, "H₂O": 4}, "free_energy_above_it_with_no_outer_waters_kJ_per_mol": {"ωB97M-V": 13.2, "PBE0-D3(BJ)": 9.3, "r²SCAN-D4": 12.1, "LC-ωPBE-D3(BJ)": 8.7}}], "B3LYP-D4_harmonic_wavenumbers_cm⁻¹": "43i 29i 53 58 70 82 92 95 105 107 111 123 132 133 147 218 241 284 286 301 331 339 342 355 375 484 494 499 505 521 1572 1573 1575 1576 1580 3745 3748 3751 3754 3758 3822 3824 3827 3829 3833", "B3LYP-D4_atoms_Å": "Mn 0.000 0.000 0.000; I 2.379 1.308 0.789; O 0.096 0.742 -2.098; O -1.806 -1.177 -0.628; O -0.514 -0.697 2.053; O -1.451 1.652 0.368; O 1.033 -1.905 -0.537; H 0.213 -0.781 2.691; H -2.605 -0.653 -0.802; H -1.344 2.437 -0.193; H 0.632 -2.721 -0.196; H -0.141 0.106 -2.793; H 0.935 1.138 -2.387; H -1.489 1.989 1.278; H -0.998 -1.538 2.102; H 1.974 -1.964 -0.304; H -1.709 -1.761 -1.398", "its_clusters_with_outer_waters": [{"hydrogen_bonds_given_to_the_outer_waters": 10, "hydrogen_bonds_taken_from_them": 6, "ωB97M-V_charge_on_them_e": 0.36, "B3LYP-D4_bonds_to_the_centre_Å": {"I": [2.939], "H₂O": [2.166, 2.223, 2.26, 2.262, 2.296]}, "ωB97M-V_chemical_potential_less_that_with_no_outer_waters_kJ_per_mol": -5.0}], "the_first_cluster's_B3LYP-D4_atoms_Å": "Mn 0.000 0.000 0.000; I 2.530 1.342 0.660; O 0.006 0.668 -2.159; O -1.842 -1.147 -0.752; O -0.236 -0.776 2.070; O -1.236 1.710 0.488; O 0.911 -2.000 -0.534; H 0.501 -1.399 2.312; H -2.674 -0.630 -0.904; H -1.736 2.055 -0.282; H 0.457 -2.724 -0.040; H -0.073 -0.145 -2.708; H 0.807 1.154 -2.484; H -1.851 1.732 1.273; H -1.055 -1.338 2.063; H 1.863 -2.082 -0.271; H -1.619 -1.573 -1.603; O 5.633 -3.363 -0.458; H 6.010 -3.989 0.181; H 5.440 -3.904 -1.241; O -0.243 -3.978 1.058; H -1.109 -3.671 1.389; H -0.374 -4.897 0.780; O -4.087 0.357 -1.006; H -3.611 1.115 -1.423; H -4.741 0.062 -1.658; O 2.230 2.071 -2.820; H 2.625 1.994 -1.927; H 2.850 1.607 -3.404; O -4.448 -0.295 1.698; H -5.388 -0.333 1.930; H -4.417 -0.042 0.748; O 3.412 -2.081 0.510; H 4.219 -2.535 0.163; H 3.611 -1.126 0.532; O -2.311 2.169 -2.010; H -1.488 1.690 -2.270; H -2.340 2.982 -2.536; O 1.665 -2.650 2.629; H 1.090 -3.311 2.190; H 2.376 -2.487 1.970; O -2.467 -2.287 1.629; H -3.251 -1.746 1.865; H -2.307 -2.034 0.689; O -2.843 1.767 2.632; H -3.450 1.017 2.439; H -2.205 1.438 3.306; O -0.314 -1.936 -2.984; H 0.317 -2.186 -2.272; H -0.148 -2.529 -3.731; O -0.751 0.882 4.208; H -0.489 0.258 3.488; H -0.940 0.318 4.973"}], "run_times": ["a search by a learned potential (OrbMol-v2, with a cheap continuum), with single points by B3LYP-D4 in C-PCM water in PySCF, 2 runs (3 to 22 atoms): 18 to 195 s each on 8 vCPUs (AMD EPYC).", "relaxation of the likeliest forms by B3LYP-D4 in C-PCM water, in PySCF, 3 runs (19 to 22 atoms): 229 to 2,155 s each on 8 vCPUs (AMD EPYC).", "a search by a learned potential (OrbMol-v2, with a cheap continuum), with single points and forces by B3LYP-D4 in C-PCM water in PySCF, 2 runs (20 to 22 atoms): 222 to 303 s each on 8 vCPUs (AMD EPYC).", "relaxation of the likeliest forms by B3LYP-D4 in C-PCM water, in PySCF (3 atoms): 17 s on 4 vCPUs (AMD EPYC).", "vibrations by B3LYP-D4 in C-PCM water, in PySCF (3 atoms): 5 s on 4 vCPUs (AMD EPYC).", "def2-TZVPD single points in PySCF, in four functionals in SMD water, and in ωB97M-V also in C-PCM and a vacuum, 10 runs (1 to 22 atoms): 9 to 790 s each on 4 vCPUs (AMD EPYC, Intel Xeon).", "vibrations by B3LYP-D4 in C-PCM water, in PySCF, 5 runs (14 to 22 atoms): 174 to 562 s each on 16 vCPUs (AMD EPYC, Intel Xeon).", "a search of outer waters by a learned potential (OrbMol-v2, with a cheap continuum), 8 runs (37 to 58 atoms): 407 to 1,579 s each on 32 vCPUs (AMD EPYC, Intel Xeon).", "relaxation with outer waters by B3LYP-D4 in C-PCM water, in PySCF, 8 runs (37 to 58 atoms): 264 to 1,452 s each on 16 vCPUs (AMD EPYC, Intel Xeon).", "def2-TZVPD single points in PySCF, in three functionals in SMD water, 3 runs (53 to 55 atoms): 1,291 to 1,766 s each on 16 vCPUs (AMD EPYC, Intel Xeon).", "def2-TZVPD single points in PySCF, in three functionals in SMD water, 2 runs (58 atoms): 956 to 980 s each on 32 vCPUs (AMD EPYC, Intel Xeon).", "vibrations with outer waters by B3LYP-D4 in C-PCM water, in PySCF, 12 runs (37 to 55 atoms): 628 to 3,242 s each on 32 vCPUs (AMD EPYC, Intel Xeon).", "single point by B3LYP-D4 in C-PCM water, in PySCF (1 atoms): 11 s on 4 vCPUs (Intel Xeon).", "def2-TZVPD single points in PySCF, in three functionals in SMD water, 3 runs (37 atoms): 615 to 781 s each on 8 vCPUs (AMD EPYC)."]}